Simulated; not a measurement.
{"formula": "CaAlO(BO3)", "space_group": "Ccc2", "property": "Bader charges", "method": {"name": "r²SCAN, with Bader's analysis of the density", "program": "our DFT code", "known_error": "In our tests on over 100 crystals, our DFT code's and VASP's mean charges of an element differed by 0.01 e in the median, and by about 0.3 e at most, in perchlorates, where our DFT code's match a calculation with all the electrons."}, "notes": ["Sites are numbered by element in the order of the structure's list, and are given only where an element's atoms differ by 0.05 e or more.", "A Bader charge is not an oxidation state: in a salt it's usually smaller, and in an alloy it also counts how the atoms share the space.", "Our own script averages the atoms' charges, and gives any maximum of the density on a bond between two like atoms of a non-metal or metalloid to those atoms.", "The remaining notes are on the crystal's structure and ground state.", "The gap in r²SCAN is typically 20 to 30% too narrow, by our tests."], "values": {"mean_charges_e": {"Ca": 1.65, "Al": 2.57, "B": 2.42, "O": -1.66}, "charges_of_unlike_sites_e": {"O1": -1.68, "O2": -1.61, "O3": -1.67, "O4": -1.67}, "mean_basin_volumes_Å3": {"Ca": 12.5, "Al": 3.5, "B": 1.6, "O": 17.5}}, "structure": {"cell": {"a": 8.264, "b": 15.223, "c": 5.75}, "sites": [["Ca", "8d", 0.1425, 0.0931, 0], ["Al", "8d", 0.0136, 0.2942, 0.2713], ["B", "8d", 0.2368, 0.3901, 0.5343], ["O", "8d", 0.0317, 0.2334, 0.018], ["O", "8d", 0.1308, 0.058, 0.5635], ["O", "8d", 0.1508, 0.3674, 0.7316], ["O", "8d", 0.1882, 0.3613, 0.3169]], "relaxed_in": "r²SCAN", "starting_structure": "a measured one from the Crystallography Open Database"}, "ground_state": {"method": "r²SCAN", "program": "our DFT code", "energy_above_hull_meV_per_atom": 10, "magnetic_order": "none"}, "notes_on_the_results": {"notes": ["The basins leave out 3% of the cell, where the density is under 0.001 electrons per bohr³."]}, "run_times": {"this_property": ["Our DFT code, r²SCAN single point with Bader charges (28 atoms, 120 k-points): 13 s on 16 vCPUs (AMD EPYC)."]}}